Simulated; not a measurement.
{"material": "amorphous In₃₅Mg₂₉Sn₂₃Hf₁₃ oxide", "nominal_atomic_percent": {"Hf": 5.13, "In": 13.81, "Mg": 11.44, "O": 60.55, "Sn": 9.07}, "how_its_cells_were_made": "The learned potential PET-MAD-S 1.6 cooled 6 melts of about 101 atoms (starting temperature 3600 to 4100 K) at 78 to 250 K/ps, with its pressure corrected to DFT's, to 45% of their starting temperature, and then to 300 K in a few ps. VASP, in r²SCAN+rVV10 without spin, then relaxed each glass's atoms and volume at 0 K. Springs kept the hot anions from pairing. So fast a quench leaves more disorder than a real glass has, and the composition may really crystallise or unmix.", "cell": "Number 1 of 6. One cell's values scatter about the glass's.", "atoms_in_the_cell": {"Hf": 5, "In": 14, "Mg": 11, "O": 60, "Sn": 9}, "structure": {"method": "A learned potential's quench, last relaxed in r²SCAN+rVV10 by our DFT code.", "cubic_cell_side_angstrom": 10.829, "positions_angstrom": {"Hf": [[0.25, 10.49, 0.43], [1.69, 9.52, 3.42], [8.01, 8.81, 10.69], [5.03, 0.4, 4.33], [4.26, 1.74, 7.13]], "In": [[3.03, 6.46, 9.64], [4.95, 3.09, 1.84], [8.43, 1.5, 10.37], [0.12, 4.46, 0.75], [8.79, 7.1, 5.97], [9.03, 3.93, 4.13], [10.72, 7.36, 9.59], [4.56, 7.43, 4.69], [0.66, 5.05, 7.2], [5.3, 0.43, 9.75], [0.78, 2.07, 8.96], [6.84, 6.64, 8.41], [1.47, 0.64, 5.83], [2.61, 9.96, 8.71]], "Mg": [[7.76, 1.74, 6.54], [9.69, 10.13, 7.97], [2.45, 1.7, 0.75], [9.42, 7.16, 2.72], [7.52, 1.63, 2.72], [5.52, 4.11, 9.59], [1.61, 8.27, 6.69], [0.76, 6.33, 4.44], [5.59, 6.86, 1.18], [6.54, 9.83, 6.62], [8.9, 10.46, 4.68]], "O": [[0.17, 6.97, 6.33], [5.55, 5.85, 5.71], [7.05, 2.41, 0.93], [2.46, 4.97, 8.24], [9.55, 0.67, 1.39], [8.31, 5.55, 7.28], [10.14, 0.52, 9.54], [6.75, 7.39, 10.37], [9.32, 3.43, 10.55], [4.3, 4.52, 3.6], [2.94, 7.71, 3.44], [8.25, 8.42, 1.78], [4.62, 3.56, 6.31], [4.44, 10.61, 7.83], [1.43, 5.25, 2.78], [9.05, 8.44, 8.89], [0.81, 10.09, 7.43], [1.28, 0.5, 2.04], [2.23, 9.53, 5.29], [5.72, 9.01, 1.5], [9.2, 5.74, 1.23], [8.44, 10.69, 6.57], [5.64, 4.73, 0.72], [0.46, 7.82, 3.03], [8.57, 8.47, 4.39], [4.36, 0.98, 0.75], [1.81, 7.95, 8.77], [5.95, 0.96, 6.13], [4.15, 9.43, 10.08], [5.72, 2.17, 3.57], [3.71, 6.82, 0.71], [1.34, 3.04, 10.67], [10.43, 5.42, 9.02], [5.55, 9.28, 4.89], [1.83, 0.39, 10.17], [1.06, 2.38, 4.48], [3.62, 10.38, 3.07], [7.09, 8.01, 6.94], [7.34, 4.83, 9.65], [6.01, 6.98, 3.17], [10.49, 3.21, 7.52], [7.29, 4.2, 2.95], [2.02, 9.05, 1.23], [8.96, 1.72, 4.13], [2.04, 4.93, 5.48], [0.05, 10.63, 4.25], [4.87, 5.75, 8.62], [4.91, 2.36, 8.99], [1.15, 6.26, 0.16], [2.24, 1.68, 7.54], [3.33, 7.25, 6.43], [7.24, 10.59, 10.09], [7.08, 10.74, 3.5], [10.22, 8.76, 0.26], [10.24, 3.36, 2.43], [2.94, 2.82, 2.18], [9.62, 5.86, 4.34], [3.48, 1.24, 5.25], [7.94, 2.32, 8.42], [7.57, 3.49, 5.61]], "Sn": [[10.66, 1.51, 3.04], [5.93, 4.11, 4.69], [8.89, 4.1, 8.56], [7.73, 4.42, 0.88], [3.95, 9.79, 1.18], [6.88, 8.77, 3.21], [2.41, 3.78, 3.82], [2.03, 6.97, 1.82], [3.86, 5.37, 6.82]]}}, "density": {"method": "The volume that VASP's r²SCAN+rVV10 gave after the learned potential's quench.", "known_error": "It was 4% from the measured density (root mean square) in 45 oxide glasses and dense films.", "g_per_cm3": 6.27}, "thermal_conductivity": {"method": "Calculated by the harmonic theory of Allen and Feldman, in r²SCAN+rVV10 without spin, by our plane-wave PAW DFT code. That relaxed the cell's atoms again at its volume, to 0.003 eV/Å, and found its force constants by perturbation theory, at 500 eV and Γ. They were interpolated to 4×4×4 wavevectors, with the long-ranged forces of the Born charges. A mode's diffusivity sums its couplings to the others by the heat flux, and we gave that sum's delta function a Gaussian's standard deviation of 1.2 meV, which is four spacings of the lower half of the modes. The modes have Bose–Einstein statistics, and the structure is frozen at every temperature. Anharmonicity, the long free paths of sound waves, any electrons' heat and a film's interfaces are left out.", "known_error": "It usually reads low, and it failed its check on films. For about 55 bulk oxide glasses at room temperature, it gave a median 0.8 of the measured value, and 0.65 to 1.1 for eight in ten. About a quarter of those were measured as diffusivities, which we multiplied by our own heat capacities. For 19 oxide and nitride films the median was 0.8 too, but that range was 0.5 to 1.6, and it predicted the changes between one laboratory's films no better than assuming none. In–Zn and In–Ga–Zn oxides read 0.45 to 0.75, and no oxide of Hf or Zr could be checked. Other temperatures are nearly unchecked, and the cold values can be much lower still, as Si₃N₄'s was at 100 K.", "at_300_k_w_per_m_k": 0.761, "along_x_y_and_z_at_300_k_w_per_m_k": [0.732, 0.751, 0.8], "by_temperature_w_per_m_k": {"100 K": 0.389, "150 K": 0.532, "200 K": 0.637, "250 K": 0.71, "300 K": 0.761, "400 K": 0.823, "500 K": 0.857, "600 K": 0.877}}, "dielectric_response": {"method": "Perturbation theory in r²SCAN+rVV10 by our DFT code, on a shifted 2×2×2 mesh, with the ions' part from the harmonic modes at Γ. One soft mode can dominate that part in a cell.", "known_error": "These weren't themselves checked against measurements. In 356 oxide cells both constants were a median 2% above those of a method in VASP, whose static constant erred by about 25% against measured oxides. That one was 1.6 to 1.8 times too high for five of nine films with much La or Zr, and only 0.4 to 0.6 of the four highest measured constants, those of Nb₂O₅, SrTa₂O₆, LaLuO₃ and a bismuth borate.", "electronic_dielectric_constant": 3.93, "static_dielectric_constant": 13.1, "mean_born_charges_e": {"Hf": 4.56, "In": 3.19, "Mg": 2.1, "O": -2.09, "Sn": 3.87}}, "notes_on_the_results": {"remarks": ["2 of the 6 melts showed Bragg peaks at first, and ended amorphous only when cooled again, faster."]}, "run_times": ["r²SCAN+rVV10 relaxation, perturbation theory with a field and Allen–Feldman sums in our DFT code (99 atoms): 613 s on 16 vCPUs (AMD EPYC)."]}